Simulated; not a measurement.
{"property": "how strain changes a hop's barrier", "host": "bcc Ta", "formula": "Ta", "defect": "Zn on a site of Ta paired with a vacancy of Ta", "symbol": "Zn_Ta–v_Ta", "method": "Plane-wave PAW DFT, in a supercell of 128 sites with 4×4×4 k-points, Methfessel–Paxton smearing of 0.2 eV and the defect's own symmetry, at 0 K and without vibrations, dispersion or spin–orbit coupling. The starts are the lowest form and the highest saddle of the lowest path for long-range travel that a search with elastic bands had found in r²SCAN, without strain and with an older build. That path keeps the vacancy within 4.7 Å of the guest. PBEsol relaxed the atoms to 0.005 eV/Å without strain, and to 0.01 at each strain of the series. The saddle, to twice those forces, came from a minimum-mode search on 2×2×2 k-points that tested its curvature and order once but not its ends, and was mostly followed by relaxations across that mode and our own Newton steps along it. r²SCAN and RPBE each moved the atoms again, without strain. Each method has its own lattice and elastic constants, and its cutoff's middle is 390 eV in PBEsol, 450 eV in r²SCAN and 390 eV in RPBE. Each relaxed cell was searched for lower electronic states of that symmetry. A strained one starts from the unstrained structure and magnetic order, so another form may come lower under strain. Dipoles come from the stress less the perfect supercell's, averaged over the defect's own symmetry.", "known_error": "This kind missed its check against measurements. The main methods missed five measured migration volumes, all small and four of them in metals, by 93% of their mean size on average, and one in its sign. PBEsol came within 15% on average of ten activation volumes of diffusion in Cu, Ag, Au and Al, but those are mostly the vacancy's formation. Five interstitials' anisotropies at rest in bcc metals came within 4% on average, though four were measured only as one range. No compound or saddle's anisotropy was checked. The k-mesh suits the barrier and the migration volume, in which its error mostly cancels, but is coarse for each state's own relaxation volume and dipole. ", "definitions": "Strain and stress are positive in tension. The conventional cell's a lies along x and its b in the plane of x and y, and tensors are listed as xx, yy, zz, yz, xz and xy. The elastic dipole is minus the formation energy's slope in the strain, with the atoms' chemical potentials fixed. The relaxation volume is that energy's slope in the pressure, where 1 Å³ is 6.24 meV/GPa. It's the crystal's change of volume at a fixed number of sites. An atom's listed neighbours are only its nearest, and may leave out bonds that are over about a tenth longer. So these volumes and the series leave out the new site that a vacancy's atom may take elsewhere, which its formation volume and enthalpy would include. The barrier is the saddle's energy over the lowest form's, which needn't lie beside it, and leaves out the defect's formation. The migration dipole is the saddle's less the mean over the lowest form's orientations, and a positive migration volume means that pressure raises the barrier. Under biaxial strain the crystal is a film on the named plane with a free face, and under uniaxial stress a bar along the named direction with free sides, both by linear elasticity. Slopes are for the printed orientation under each equivalent plane or direction. The series takes at each sign the one that lowers the energy most, as if the defect could turn, and does so for the form and the saddle separately, so it gives the easiest copy of this hop, which needn't be enough for long-range travel. The barrier's slopes hold only while a strain splits the lowest form's orientations by less than kT.", "notes": ["Another saddle on the path lay within 0.15 eV of this one, and could become the highest under strain."], "host_crystal": {"space_group": "Im-3m", "a_b_c_Å": {"PBEsol": [3.281, 3.281, 3.281], "r²SCAN": [3.304, 3.304, 3.304], "RPBE": [3.339, 3.339, 3.339]}, "volume_per_atom_Å3": {"PBEsol": 17.65, "r²SCAN": 18.04, "RPBE": 18.61}, "bulk_modulus_GPa": {"PBEsol": 206, "r²SCAN": 201, "RPBE": 186}, "elastic_constants_in_PBEsol_GPa": {"C11": 286, "C12": 166, "C44": 77}}, "lowest_form": {"structure_in_PBEsol": {"point_group_within_0.04_Å": "4mm", "in_words": "One Zn has 8 Ta at 2.81 to 2.84 Å, and lies on a site of Ta, which in the perfect crystal has 8 neighbours at a mean 2.84 Å. A site of Ta, which in the perfect crystal has 8 neighbours at a mean 2.84 Å, is empty, with 8 Ta at 2.67 to 2.69 Å from its middle.", "nearest_atoms_Å": ["Zn -1.68 0.00 0.00", "Ta 0.14 1.54 -1.54", "Ta 0.14 1.54 1.54", "Ta 0.14 -1.54 -1.54", "Ta 0.14 -1.54 1.54", "Ta 3.24 1.55 -1.55", "Ta 3.24 1.55 1.55", "Ta 3.24 -1.55 -1.55", "Ta 3.24 -1.55 1.55", "Ta -3.24 -1.66 -1.66", "Ta -3.24 -1.66 1.66", "Ta -3.24 1.66 -1.66", "Ta -3.24 1.66 1.66"]}, "Bader_charges_and_volumes_in_PBEsol": "Zn -0.64 e and 16.0 Å³", "elastic_dipole_eV": {"PBEsol": [-14.1, -15.5, -15.5, 0.0, 0.0, 0.0], "r²SCAN": [-14.5, -15.6, -15.6, 0.0, 0.0, 0.0], "RPBE": [-13.0, -13.9, -13.9, 0.0, 0.0, 0.0]}, "relaxation_volume_Å3": {"PBEsol": -11.7, "r²SCAN": -12.2, "RPBE": -11.7}}, "saddle": {"structure_in_PBEsol": {"point_group_within_0.04_Å": "m", "in_words": "One Zn has 8 Ta at 2.77 to 2.92 Å, and lies on a site of Ta, which in the perfect crystal has 8 neighbours at a mean 2.84 Å. One Ta lies between the sites, with 5 Ta at 2.76 to 2.81 Å and 1 Zn at 2.77 Å. A site of Ta, which in the perfect crystal has 8 neighbours at a mean 2.84 Å, is empty, with 6 Ta at 2.67 to 2.87 Å and 1 Zn at 2.89 Å from its middle. A site of Ta, which in the perfect crystal has 8 neighbours at a mean 2.84 Å, is empty, with 7 Ta at 2.65 to 2.88 Å from its middle.", "nearest_atoms_Å": ["Zn -0.62 -1.91 0.62", "Ta 0.21 0.61 -0.21", "Ta -2.14 -0.08 2.14", "Ta 2.56 1.39 -2.56", "Ta 2.57 -1.73 0.56", "Ta -0.56 -1.73 -2.57", "Ta -2.17 3.03 -0.96", "Ta 0.96 3.03 2.17", "Ta -2.19 3.03 2.19", "Ta 2.59 -1.75 -2.59", "Ta -2.32 -0.16 -0.99", "Ta 0.99 -0.16 2.32", "Ta 2.71 1.47 0.61", "Ta -0.61 1.47 -2.71", "Ta 1.01 -3.49 -1.01", "Ta -2.27 -3.45 -1.05", "Ta 1.05 -3.45 2.27", "Ta 1.02 3.18 -1.02", "Ta -2.28 -3.46 2.28"]}, "Bader_charges_and_volumes_in_PBEsol": "Zn -0.57 e and 15.7 Å³; Ta +0.07 e and 20.6 Å³", "elastic_dipole_eV": {"PBEsol": [-14.6, -14.5, -14.6, -1.8, 2.1, 1.8], "r²SCAN": [-14.7, -15.0, -14.7, -1.5, 1.7, 1.5], "RPBE": [-12.8, -13.1, -12.8, -1.5, 1.7, 1.5]}, "relaxation_volume_Å3": {"PBEsol": -11.3, "r²SCAN": -11.8, "RPBE": -11.1}}, "hop": {"largest_moves_between_its_ends": "Ta by (1.4, -1.5, -1.4) Å", "barrier_eV": {"PBEsol": 0.83, "r²SCAN": 0.94, "RPBE": 0.83}, "migration_dipole_eV": {"PBEsol": [0.5, 0.6, 0.5, -1.8, 2.1, 1.8], "r²SCAN": [0.5, 0.2, 0.5, -1.5, 1.7, 1.5], "RPBE": [0.8, 0.4, 0.8, -1.5, 1.7, 1.5]}, "migration_volume_Å3": {"PBEsol": 0.4, "r²SCAN": 0.3, "RPBE": 0.6}, "slopes_of_the_barrier": {"meV_per_%_of_biaxial_strain": {"(1 1 0), (0 1 -1)": {"PBEsol": 31, "r²SCAN": 26, "RPBE": 23}, "(1 -1 0), (0 1 1)": {"PBEsol": -41, "r²SCAN": -36, "RPBE": -39}, "(1 0 -1)": {"PBEsol": -49, "r²SCAN": -37, "RPBE": -40}, "(1 0 1)": {"PBEsol": 38, "r²SCAN": 33, "RPBE": 31}}, "meV_per_%_of_strain_under_uniaxial_stress": {"[1 0 0], [0 1 0], [0 0 1]": {"PBEsol": -1, "r²SCAN": -1, "RPBE": -2}}}, "classical_rates_with_an_assumed_prefactor_of_1e13_per_s": {"at_400_°C": {"log10_of_hops_per_s": {"PBEsol": 6.8, "r²SCAN": 6.0, "RPBE": 6.8}, "factor_at_1_GPa_of_pressure": {"PBEsol": 0.96, "r²SCAN": 0.97, "RPBE": 0.94}, "range_of_the_methods_in_decades": 0.8}}}, "agreement_of_the_methods": "Each of the defect's volumes and slopes has 3 methods. Of the 7 that aren't close to zero, they agree on every sign, and their range is a median 20% of the largest size.", "series_in_PBEsol": {"hydrostatic_pressure": {"volume_change_%": [-1.5, 0.0, 1.5], "pressure_GPa": [3.18, 0.0, -3.0], "lowest_form": {"mean_distance_from_Zn_to_its_8_nearest_Ta_Å": [2.808, 2.827, 2.847], "mean_distance_from_an_empty_site_of_Ta_to_its_neighbours_Å": [2.662, 2.681, 2.702]}, "saddle": {"mean_distance_from_Zn_to_its_8_nearest_Ta_Å": [2.815, 2.834, 2.853], "mean_distance_from_an_empty_site_of_Ta_to_its_neighbours_less_any_that_has_left_its_site_Å": [2.752, 2.77, 2.789]}, "barrier_eV": [0.837, 0.83, 0.822]}, "biaxial_strain_on_(1 1 0)_unless_another_is_named": {"strain_%": [-2.0, -1.0, 0.0, 1.0, 2.0], "stress_GPa": [-6.45, -3.11, 0.0, 2.81, 5.25], "volume_change_per_unit_strain": 0.96, "lowest_form": {"plane": ["(1 1 0)", "(1 1 0)", null, "(0 1 -1)", "(0 1 -1)"], "mean_distance_from_Zn_to_its_8_nearest_Ta_Å": [2.799, 2.814, 2.827, 2.84, 2.851], "mean_distance_from_an_empty_site_of_Ta_to_its_neighbours_Å": [2.651, 2.667, 2.681, 2.693, 2.704]}, "saddle": {"plane": ["(1 0 1)", "(1 0 1)", null, "(1 0 -1)", "(1 0 -1)"], "mean_distance_from_Zn_to_its_8_nearest_Ta_Å": [2.808, 2.821, 2.834, 2.849, 2.864], "mean_distance_from_an_empty_site_of_Ta_to_its_neighbours_less_any_that_has_left_its_site_Å": [2.755, 2.763, 2.77, 2.787, 2.803]}, "barrier_eV": [0.777, 0.8, 0.83, 0.783, 0.728]}, "uniaxial_stress_along_[1 0 0]_unless_another_is_named": {"strain_%": [-1.0, 0.0, 1.0], "stress_GPa": [-1.66, 0.0, 1.61], "volume_change_per_unit_strain": 0.26, "lowest_form": {"direction": ["[0 1 0]", null, "[1 0 0]"], "mean_distance_from_Zn_to_its_8_nearest_Ta_Å": [2.824, 2.827, 2.831], "mean_distance_from_an_empty_site_of_Ta_to_its_neighbours_Å": [2.678, 2.681, 2.684]}, "saddle": {"direction": ["[1 0 0]", null, "[0 1 0]"], "mean_distance_from_Zn_to_its_8_nearest_Ta_Å": [2.831, 2.834, 2.839], "mean_distance_from_an_empty_site_of_Ta_to_its_neighbours_less_any_that_has_left_its_site_Å": [2.766, 2.77, 2.773]}, "barrier_eV": [0.834, 0.83, 0.838]}}, "run_times": ["PBEsol relaxation and search for lower states of the perfect supercell, in the DFT code (128 atoms): 106 s on 32 vCPUs (AMD EPYC).", "PBEsol relaxation and search for lower states, in the DFT code (127 atoms): 1,351 s on 32 vCPUs (AMD EPYC).", "PBEsol relaxations and searches for lower states under strain of the perfect supercell, in the DFT code, 7 runs (128 atoms): 295 to 2,877 s each on 32 vCPUs (AMD EPYC, Intel Xeon).", "PBEsol relaxations and searches for lower states under strain, in the DFT code, 3 runs (127 atoms): 1,012 to 4,722 s each on 32 vCPUs (AMD EPYC, Intel Xeon).", "PBEsol saddle search, in the DFT code (127 atoms): 1,286 s on 32 vCPUs (Intel Xeon).", "PBEsol saddle search and search for lower states, in the DFT code (127 atoms): 2,961 s on 32 vCPUs (AMD EPYC).", "PBEsol saddle searches and searches for lower states under strain, in the DFT code, 3 runs (127 atoms): 1,722 to 4,227 s each on 32 vCPUs (AMD EPYC, Intel Xeon).", "PBEsol saddle searches and searches for lower states under strain, in the DFT code, in which at least one calculation stopped for want of memory (127 atoms): 977 s on 32 vCPUs (AMD EPYC).", "r²SCAN relaxation and search for lower states of the perfect supercell, in the DFT code (128 atoms): 153 s on 32 vCPUs (AMD EPYC).", "r²SCAN relaxation and search for lower states, in the DFT code (127 atoms): 1,163 s on 32 vCPUs (AMD EPYC).", "r²SCAN saddle search and search for lower states, in the DFT code (127 atoms): 1,824 s on 32 vCPUs (AMD EPYC).", "RPBE relaxation and search for lower states of the perfect supercell, in the DFT code (128 atoms): 99 s on 32 vCPUs (AMD EPYC).", "RPBE relaxation and search for lower states, in the DFT code (127 atoms): 821 s on 32 vCPUs (Intel Xeon).", "RPBE saddle search and search for lower states, in the DFT code (127 atoms): 1,995 s on 32 vCPUs (Intel Xeon)."]}